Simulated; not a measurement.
{"formula": "CsHoCdTe3", "space_group": "Cmcm", "property": "electric field gradients and quadrupole couplings", "method": {"name": "r²SCAN+rVV10", "program": "our DFT code", "known_error": "In our tests on 74 crystals, 83 quadrupole couplings of various elements lay typically 10% from the measured ones, and within 25% four times in five, though small ones can be far off."}, "notes": ["The gradients are for atoms at rest. Vzz is the tensor's principal value of largest size. A coupling is the size of eQVzz/h, for the isotope's tabulated quadrupole moment Q (Stone, IAEA, INDC(NDS)-0833, 2021). A site's number counts its element's sites in the structure's order.", "Spin–orbit coupling is left out, which can move the gradients at and beside Te. In our tests it moved some heavy elements' by next to nothing, and Bi's in Bi₂Se₃ by over half.", "Any hyperfine field from the 4f moments of Ho is left out.", "The remaining notes are on the crystal's structure and ground state.", "Ho is calculated as trivalent, with its 4f electrons held in the core, so their moment and levels are left out. Its PAW file is pslibrary's, regenerated with an added f projector that was set by agreement with VASP.", "The gap in r²SCAN+rVV10 is typically 20 to 30% too narrow, by our tests.", "With spin–orbit coupling a gap in r²SCAN+rVV10 is usually too narrow, so it needn't be nearer the real one than the gap without.", "The ground state's values with spin–orbit coupling are our DFT code's without it, plus the changes that VASP finds in r²SCAN, since our DFT code can't add it with our PAW files that hold 4f electrons in the core."], "caution": "Some of these results are doubtful; see the notes after them.", "values": {"sites": {"Cs": {"Vzz_1e21_V_per_m2": 3.37, "asymmetry": 0.22, "Vzz_axis": "along a", "isotope": "133Cs", "quadrupole_coupling_size_MHz": 0.279, "highest_NQR_line_MHz": 0.06}, "Ho": {"Vzz_1e21_V_per_m2": null}, "Cd": {"Vzz_1e21_V_per_m2": -5.02, "asymmetry": 0.43}, "Te1": {"Vzz_1e21_V_per_m2": -10.8, "asymmetry": 0.94}, "Te2": {"Vzz_1e21_V_per_m2": 23.2, "asymmetry": 0.15}}}, "structure": {"cell": {"a": 4.476, "b": 16.729, "c": 11.731}, "sites": [["Cs", "4c", 0, 0.2512, 0.25], ["Ho", "4a", 0, 0, 0], ["Cd", "4c", 0, 0.5414, 0.25], ["Te", "4c", 0, 0.936, 0.25], ["Te", "8f", 0, 0.3758, 0.5442]], "relaxed_in": "r²SCAN+rVV10", "starting_structure": "a measured one from the Crystallography Open Database"}, "ground_state": {"method": "r²SCAN+rVV10", "program": "our DFT code", "energy_above_hull_meV_per_atom": 0, "magnetic_order_without_4f_moments": "none"}, "notes_on_the_results": {"notes": ["In 10²¹ V/m², Vzz comes out as +7.68 (asymmetry 0.11) at Ho. That isn't given as a value, since the 4f electrons are frozen as a round shell, which leaves out their own gradient.", "Where the asymmetry is near 1, Vzz's sign and axis say little.", "The remaining notes are on the crystal's structure and ground state.", "The ground state's band edges weren't searched for again with spin–orbit coupling, so its gap with that may be too wide."]}, "run_times": {"this_property": ["Our DFT code, r²SCAN+rVV10 single point with electric field gradients (12 atoms, 120 k-points): 36 s on 4 vCPUs (AMD EPYC)."]}}